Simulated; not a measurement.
{"compound": "Zr(C12H17)(C7H7)", "formula": "C19H24Zr", "g_per_mol": 343.6, "ligands_with_charges_guessed_from_their_bond_lengths": {"C12H17": "C=C[CH-]C1=CCC2CC1C2(C)C, bound by 5 C", "C7H7": "C1=CC=C[CH-]C=C1, bound by 7 C"}, "crystal": "The start is a measured structure (at 100 K, Fecker et al., 2014, doi:10.1021/om500513m; COD 4084032). Some of its sites were disordered, and only one of each was kept. As it's used here, it's in P2_12_12_1 and is made of molecules, with 4 C19H24Zr in a primitive cell.", "method": "Plane-wave PAW DFT in VASP 6.6.1, at 520 eV, without spin–orbit coupling. rev-vdW-DF2 relaxed the crystal, with its cell and in its starting symmetry unless a mode at Γ proved clearly unstable, and the free molecule. r²SCAN-D4, r²SCAN+rVV10 and, in all but the dearest crystals, PBE0-D4 are single points on those structures. The compound is taken to stay this crystal and to evaporate whole: melting, other crystal forms, the loss of a ligand and decomposition weren't calculated, so a value doesn't show that it can be sublimed. Each molecule is in a cube that keeps it over 9 Å from its images, with a dipole correction. The crystal's k-mesh is 2×2×2 for its energies, in a primitive cell of 10.5×10.9×13.6 Å, and repeats over at least 10.5 Å for its relaxation. PBE0's exact exchange is cut off at 7 Å in both phases. No larger or smaller molecule was tried in the vapour. Its vibrations weren't calculated, so it has no vapour pressure, and the crystal's stability is untested.", "known_errors": ["In a check against measurements, rev-vdW-DF2 met our marks for enthalpies and temperatures, but missed our mark for changes between like compounds. They're mostly halides, carbonyls, cyclopentadienyls and β-diketonates, with no amide or alkoxide. Some vibrations, single points and gases' shapes were redone after its first scores.", "On 69 measured crystals the enthalpy's mean error was 13% in rev-vdW-DF2, 13% in r²SCAN-D4, 19% in r²SCAN+rVV10 and 11% in PBE0-D4, with biases of +8%, +3%, +17% and +3%. Part of that is the measurements', as two of one compound differ by 13% on average, in the 39 that have several. In rev-vdW-DF2 the change between 92 like pairs was off by 14 kJ/mol (81% of its mean size), with the right sign in 40 of the 53 changes of 10 kJ/mol or more.", "On 29, the kelvins at which a measured pressure is reached were off by 8%, 12%, 8% and 12%, in that order of methods, and the pressures by a mean 1.0, 1.6, 1.0 and 1.7 powers of ten. For the 16 metal-organics, hypothetical packings included, log10 of the calculated pressure over the measured one averaged +1.2, +1.9, +0.1 and +2.4, and 9 M(acac)3's entropies of sublimation were 12 to 20% too high, which r²SCAN+rVV10's high enthalpies offset.", "Hypothetical packings were off by 24% in 25 enthalpies and 15% in 6 temperatures, in rev-vdW-DF2. The worst temperature, ZrBr4's, was off by -44%.", "A second DFT program, our DFT code, repeated 44 early crystals' static energies on the same structures. It differed by a mean 1.5% in r²SCAN+rVV10, but was always lower in rev-vdW-DF2: by 4 to 7% for compounds with carbon, and by up to 18% for halides.", "In small crystals, 680 eV (six tested) or finer grids (five) moved the static energies by 0.6% at most. Another 3 Å on the least vacuum and the mesh's least repeat (eleven) moved them by up to 0.3%, or 2% in SbI3. A larger cell for the vibrations moved six crystals' entropies by up to 1.6%, and their lowest optical modes by up to 7%, but in 39 whose first cell had forces of over 0.04 eV/Å it moved the entropy by up to 6%, and in 17 of those a low mode by 10 to 58%. ", "For a random 30 early molecules of over 35 atoms, a longer search of the gas's shapes, from another seed, gained at most 0.6 kJ/mol (0.3% of the static energy). "], "spin": {"net_unpaired_electrons": "0", "about": "The lowest that was found in r²SCAN, for the molecule in its starting shape. It's held in both phases, with the crystal's molecules parallel.", "others_in_kJ_per_mol_above_it": {"2": 186}}, "sublimation": [{"change": "Zr(C12H17)(C7H7), crystal → Zr(C12H17)(C7H7), gas", "static_energy_kJ_per_mol": {"rev-vdW-DF2": 125.1, "r²SCAN-D4": 107.9, "r²SCAN+rVV10": 129.2, "PBE0-D4": 103.0, "range": "26.2 kJ/mol, 23% of their mean size"}, "enthalpy_at_298_K_kJ_per_mol_guessed_as_2RT_less": {"rev-vdW-DF2": 120.2, "r²SCAN-D4": 102.9, "r²SCAN+rVV10": 124.2, "PBE0-D4": 98.1, "range": "26.1 kJ/mol, 23% of their mean size"}}], "parts_of_the_first_static_energy_kJ_per_mol": {"parting_the_rigid_molecules_in_rev-vdW-DF2": 128.2, "their_relaxing_in_the_gas_in_rev-vdW-DF2": -3.0, "the_D4_term_of_r²SCAN-D4": 71.0, "the_D4_term_of_PBE0-D4": 114.1}, "in_rev-vdW-DF2": {"mean_bonds_Å": {"measured": {"Zr–C": 2.427}, "relaxed_crystal": {"Zr–C": 2.433}, "gas": {"Zr–C": 2.434}}, "crystal": {"density_g_per_cm3": 1.477, "short_contacts_between_molecules_Å": {"H···H": 1.97, "C···H": 2.58, "C···C": 3.52, "Zr···C": 4.38}, "space_group": "P2_12_12_1", "hall_symbol": "P 2ac 2ab", "cell_Å_and_degrees": [10.456, 10.861, 13.611, 90.0, 90.0, 90.0], "fractional_sites": "Zr 0.8599 0.3015 0.1580; C 0.5356 0.2142 0.5249; C 0.4263 0.2891 0.3744; C 0.7337 0.1479 0.3890; C 0.5818 0.1116 0.2511; C 0.5962 0.1051 0.3630; C 0.6805 0.2815 0.3831; C 0.5466 0.2266 0.4132; C 0.7062 0.4443 0.0657; C 0.7371 0.4956 0.1564; C 0.0769 0.2526 0.1892; C 0.0064 0.1402 0.2016; C 0.0760 0.3354 0.1075; C 0.9102 0.0897 0.1402; C 0.9982 0.3303 0.0217; C 0.8621 0.1351 0.0483; C 0.9026 0.2413 0.9951; C 0.6308 0.2329 0.2107; C 0.7257 0.4406 0.2516; C 0.6744 0.3223 0.2766; H 0.5179 0.3053 0.5584; H 0.6221 0.1753 0.5590; H 0.4550 0.1535 0.5447; H 0.4242 0.2966 0.2938; H 0.4193 0.3833 0.4047; H 0.3407 0.2379 0.3983; H 0.8104 0.1243 0.3369; H 0.7632 0.1225 0.4637; H 0.6325 0.0328 0.2175; H 0.4801 0.1000 0.2302; H 0.5613 0.0171 0.3930; H 0.7227 0.3524 0.4309; H 0.7380 0.4920 0.9995; H 0.6299 0.3778 0.0539; H 0.7941 0.5804 0.1555; H 0.1362 0.2805 0.2516; H 0.0176 0.0952 0.2729; H 0.1345 0.4182 0.1160; H 0.8593 0.0103 0.1705; H 0.0032 0.4113 0.9739; H 0.7801 0.0860 0.0179; H 0.8465 0.2630 0.9295; H 0.5966 0.2568 0.1376; H 0.7660 0.4942 0.3123"}, "gas": {"Zr(C12H17)(C7H7)": {"search": "The learned potential OrbMol-v2 relaxed 16 shaken starts, with any groups turned, and no other isomer tried. DFT relaxed the shape that it has in the crystal's start, and the potential's lowest. They ended within 0.3 kJ/mol. One ring was then turned halfway to its next atom and it was relaxed again, which gained under 0.3 kJ/mol, if anything.", "ligand_atoms_at_bonding_distance": "Zr has 12 C", "dipole_D": 2.37, "structure_Å": "Zr -0.662 -0.604 -0.757; C 3.139 3.429 1.876; C 0.841 3.207 2.783; C 2.540 0.901 0.654; C 1.006 0.215 2.508; C 2.260 1.031 2.175; C 1.495 2.039 0.469; C 1.897 2.536 1.913; C -2.882 0.436 -0.014; C -2.156 1.371 -0.749; C -1.730 -2.647 -0.279; C -2.035 -2.329 -1.648; C -0.462 -2.665 0.359; C -1.163 -1.926 -2.689; C 0.825 -2.380 -0.217; C 0.250 -1.704 -2.624; C 1.143 -1.977 -1.537; C -0.114 0.491 1.520; C -0.817 1.817 -0.520; C 0.094 1.453 0.522; H 2.886 4.421 1.467; H 3.955 3.015 1.268; H 3.528 3.580 2.897; H 1.223 3.339 3.809; H -0.097 2.638 2.837; H 0.601 4.209 2.388; H 2.305 -0.062 0.179; H 3.554 1.209 0.373; H 1.260 -0.861 2.531; H 0.658 0.463 3.530; H 3.081 0.827 2.883; H 1.616 2.741 -0.371; H -3.834 0.089 -0.415; H -2.750 0.292 1.057; H -2.567 1.668 -1.721; H -2.592 -2.831 0.364; H -3.099 -2.281 -1.883; H -0.465 -2.868 1.432; H -1.644 -1.626 -3.622; H 1.658 -2.382 0.490; H 0.708 -1.280 -3.519; H 2.187 -1.706 -1.711; H -1.116 0.241 1.866; H -0.414 2.501 -1.273"}}}, "run_times": ["r²SCAN single point on a molecule, to choose its spin, in VASP, 2 runs (44 atoms): 59 to 120 s each on 16 vCPUs (AMD EPYC, Intel Xeon).", "rev-vdW-DF2 relaxation of a crystal and its cell in VASP (176 atoms): 2,118 s on 16 vCPUs (AMD EPYC).", "single points on a crystal, up to r²SCAN+rVV10, in VASP (176 atoms): 632 s on 16 vCPUs (AMD EPYC).", "single points on a crystal, up to PBE0, in VASP (176 atoms): 4,557 s on 16 vCPUs (AMD EPYC).", "rev-vdW-DF2 single point on a molecule in its crystal's shape, in VASP (44 atoms): 146 s on 16 vCPUs (AMD EPYC).", "a search of a molecule's shapes, with the learned potential OrbMol-v2 (44 atoms): 100 s on 8 vCPUs (Intel Xeon).", "rev-vdW-DF2 relaxation of a molecule in VASP, 3 runs (44 atoms): 1,503 to 1,767 s each on 16 vCPUs (AMD EPYC).", "single points on a molecule, up to r²SCAN+rVV10, in VASP (44 atoms): 723 s on 16 vCPUs (AMD EPYC).", "single points on a molecule, up to PBE0, in VASP (44 atoms): 213 s on 16 vCPUs (Intel Xeon)."]}